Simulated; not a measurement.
{"formula": "Gd2Ti4O11", "space_group": "C2/c", "property": "electric field gradients and quadrupole couplings", "method": {"name": "r²SCAN", "program": "dft", "known_error": "In our tests on 74 crystals, none a known magnet or with a U, 83 quadrupole couplings lay typically 10% from the measured ones, but small ones can be far off, and in four salts with nearly degenerate d orbitals Fe's Mössbauer splittings were mostly 1.6 to 3 times too large."}, "notes": ["The gradients are for atoms at rest. Vzz is the tensor's principal value of largest size. A coupling is the size of eQVzz/h, for the isotope's tabulated quadrupole moment Q (Stone, IAEA, INDC(NDS)-0833, 2021). A site's number counts its element's sites in the structure's order.", "Spin–orbit coupling is left out, which can move the gradients at and beside Gd. In our tests it moved some heavy elements' by next to nothing, and Bi's in Bi₂Se₃ by over half.", "The gradient at Gd is less sure than the known error says: in our tests on three metals, Gd's was 0.4 to 1.6 times the measured one.", "The gradients are those of the magnetic state, whose order, uneven filling of the orbitals or slight distortion can give a site a gradient or an asymmetry that the structure's symmetry forbids. Where it makes a site's atoms differ, the largest is given. An NQR line leaves out the hyperfine field of that order, which would split it.", "The remaining notes are on the crystal's structure and ground state.", "In a wide-gap oxide of Ti, V, Nb, Ta, Mo or W, the gap in r²SCAN is typically 0 to 15% below the measured edge of absorption, by our tests.", "r²SCAN can choose the wrong magnetic order, or give one to a crystal that really has none."], "caution": "Some of these results are doubtful; see the notes after them.", "structure": {"cell": {"a": 13.386, "b": 5.061, "c": 12.589, "beta": 108.85}, "sites": [["Gd", "8f", 0.1976, 0.0071, 0.0939], ["Ti", "8f", 0.0306, 0.4474, 0.9027], ["Ti", "8f", 0.1123, 0.0592, 0.3096], ["O", "4e", 0, 0.3472, 0.25], ["O", "8f", 0.0462, 0.1395, 0.6671], ["O", "8f", 0.0688, 0.347, 0.0564], ["O", "8f", 0.1401, 0.2748, 0.4416], ["O", "8f", 0.1607, 0.2325, 0.9025], ["O", "8f", 0.2212, 0.1764, 0.2757]], "relaxed_in": "r²SCAN", "starting_structure": "a guess, made by putting other elements into another crystal's structure, and relaxing or resizing it with learned potentials"}, "values": {"sites": {"Gd": {"Vzz_1e21_V_per_m2": -8.11, "asymmetry": 0.89, "isotope": "155Gd", "quadrupole_coupling_size_MHz": 249, "highest_NQR_line_MHz": 140}, "Ti1": {"Vzz_1e21_V_per_m2": -3.18, "asymmetry": 0.67, "Vzz_axis": "at 61° to its shortest bond (to O)", "isotope": "49Ti", "quadrupole_coupling_size_MHz": 19.0, "highest_NQR_line_MHz": 3.87}, "Ti2": {"Vzz_1e21_V_per_m2": 2.52, "asymmetry": 0.3, "Vzz_axis": "at 25° to its shortest bond (to O)", "isotope": "49Ti", "quadrupole_coupling_size_MHz": 15.1, "highest_NQR_line_MHz": 3.2}, "O1": {"Vzz_1e21_V_per_m2": -2.19, "asymmetry": 0.25, "isotope": "17O", "quadrupole_coupling_size_MHz": 1.36, "highest_NQR_line_MHz": 0.402}, "O2": {"Vzz_1e21_V_per_m2": -2.27, "asymmetry": 0.07, "isotope": "17O", "quadrupole_coupling_size_MHz": 1.4, "highest_NQR_line_MHz": 0.42}, "O3": {"Vzz_1e21_V_per_m2": 1.17, "asymmetry": 0.69, "isotope": "17O", "quadrupole_coupling_size_MHz": 0.723, "highest_NQR_line_MHz": 0.202}, "O4": {"Vzz_1e21_V_per_m2": 0.72, "asymmetry": 0.59, "isotope": "17O", "quadrupole_coupling_size_MHz": 0.446, "highest_NQR_line_MHz": 0.126}, "O5": {"Vzz_1e21_V_per_m2": -0.84, "asymmetry": 0.67, "isotope": "17O", "quadrupole_coupling_size_MHz": 0.517, "highest_NQR_line_MHz": 0.144}, "O6": {"Vzz_1e21_V_per_m2": 1.44, "asymmetry": 0.27, "isotope": "17O", "quadrupole_coupling_size_MHz": 0.892, "highest_NQR_line_MHz": 0.264}}}, "ground_state": {"method": "r²SCAN", "program": "dft", "energy_above_hull_meV_per_atom": 0, "magnetic_order": "antiferromagnetic", "kind_of_order_is_decided_in_this_method": false}, "notes_on_the_results": {"notes": ["Where the asymmetry is near 1, Vzz's sign and axis say little.", "The remaining notes are on the crystal's structure and ground state.", "The magnetic order is undecided, since the lowest states are too close to rank with confidence."]}, "run_times": {"this_property": ["r²SCAN single point with electric field gradients (34 atoms, 120 k-points, spin-polarised): 1.9 min on 16 vCPUs (AMD EPYC)."]}}